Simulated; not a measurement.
{"formula": "V3O5F", "space_group": "Pm", "property": "magnetic ground state among collinear orders", "method": {"name": "r²SCAN+U (U = 1 eV on V)", "program": "dft", "known_error": "On oxides and halides with a U in our tests, it told rightly whether a magnet has a net moment or is an antiferromagnet in 158 of 184, missed measured ordered moments by 0.3 μB on average, and gave an order to 10 of 11 that really have none. Its competing phases and elements may have used any of our builds. Put on one zero, their energies agreed within 0.13 meV per atom in nine of ten, but about one magnetic run in fifty ended in another state."}, "notes": ["The moments are spins alone, and a site's is that within a sphere whose radius is about 0.4 of its atom's shortest bond.", "A label such as V1 counts that element's sites, in the structure's order.", "In our tests on oxides, the gap in r²SCAN with a U missed measured ones by 0.5 eV on average, and was about as often too wide as too narrow."], "caution": "Some of these results are doubtful; see the notes after them.", "structure": {"cell": {"a": 6.362, "b": 3.003, "c": 10.106, "beta": 108.27}, "sites": [["V", "1a", 0, 0, 0], ["V", "1a", 0.326, 0, 0.6525], ["V", "1a", 0.6417, 0, 0.3007], ["V", "1b", 0.1564, 0.5, 0.3266], ["V", "1b", 0.4567, 0.5, 0.9766], ["V", "1b", 0.8349, 0.5, 0.6733], ["O", "1a", 0.073, 0, 0.1976], ["O", "1a", 0.2079, 0, 0.4586], ["O", "1a", 0.4118, 0, 0.8479], ["O", "1a", 0.55, 0, 0.1202], ["O", "1a", 0.8731, 0, 0.7928], ["O", "1b", 0.1033, 0.5, 0.6563], ["O", "1b", 0.1799, 0.5, 0.9929], ["O", "1b", 0.4452, 0.5, 0.3243], ["O", "1b", 0.515, 0.5, 0.6511], ["O", "1b", 0.8413, 0.5, 0.3273], ["F", "1a", 0.7446, 0, 0.5274], ["F", "1b", 0.7803, 0.5, 0.9926]], "relaxed_in": "r²SCAN+U (U = 1 eV on V)", "starting_structure": "a calculated one from the Materials Project"}, "values": {"magnetic_order": "ferromagnetic", "kind_of_order_is_decided_in_this_method": true, "net_moment_μB_per_formula_unit": 4.0, "magnetisation_T": 0.51, "site_moments_μB": {"V1": 1.44, "V2": 1.0, "V3": 0.87, "V4": 0.9, "V5": 1.34, "V6": 0.89, "O1": -0.05, "O2": -0.06, "O3": -0.11, "O4": -0.1, "O5": -0.04, "O6": -0.08, "O7": -0.07, "O8": -0.06, "O9": -0.06, "O10": -0.06}, "list_of_orders": [{"order": "parallel spins", "energy_meV_per_magnetic_atom": 0}, {"order": "spins opposed in none of the V1–V1 pairs at 3.00 Å, none of the V3–V5 pairs at 3.46 Å, all of the V2–V4 pairs at 3.47 Å, none of the V1–V4 pairs at 3.48 Å, none of the V1–V6 pairs at 3.48 Å, none of the V2–V6 pairs at 3.51 Å, none of the V3–V4 pairs at 3.52 Å and none of the V2–V6 pairs at 3.53 Å", "energy_meV_per_magnetic_atom": 6.7}, {"order": "spins opposed in none of the V1–V1 pairs at 3.00 Å, none of the V3–V5 pairs at 3.46 Å, none of the V2–V4 pairs at 3.47 Å, none of the V1–V4 pairs at 3.48 Å, none of the V1–V6 pairs at 3.48 Å, all of the V2–V6 pairs at 3.51 Å, none of the V3–V4 pairs at 3.52 Å and none of the V2–V6 pairs at 3.53 Å", "energy_meV_per_magnetic_atom": 7.5}, {"order": "spins opposed in all of the V1–V1 pairs at 3.00 Å, half of the V3–V5 pairs at 3.46 Å, half of the V2–V4 pairs at 3.47 Å, half of the V1–V4 pairs at 3.48 Å, half of the V1–V6 pairs at 3.48 Å, half of the V2–V6 pairs at 3.51 Å, half of the V3–V4 pairs at 3.52 Å and half of the V2–V6 pairs at 3.53 Å", "energy_meV_per_magnetic_atom": 49}]}, "ground_state": {"method": "r²SCAN+U", "program": "dft", "energy_above_hull_meV_per_atom": 18}, "notes_on_the_results": {"notes": ["By their coarse meshes of k-points, the list's energies can be several meV off.", "The crystal lies 18 meV per atom above another structure of this formula, one from the Materials Project in space group Pmn2_1.", "This is the lowest state found from 48 collinear starts. The list's distances and energies, per V, are from rougher runs with fewer k-points, on the structure relaxed from parallel spins. With the two compared states relaxed and with the full k-points, the best other state of short period (spins opposed in none of the V1–V1 pairs at 3.00 Å, none of V3–V5 at 3.46 Å, none of V2–V4 at 3.47 Å, none of V1–V4 at 3.48 Å, all of V1–V6 at 3.48 Å, all of V2–V6 at 3.51 Å, none of V3–V4 at 3.52 Å and all of V2–V6 at 3.53 Å) lies 12.6 meV per V higher. An order that turns over less often, as with two layers up and two down, or unevenly, as with one spin in four, lies closer to parallel spins, at +6.4 meV per V with the full k-points, but isn't counted as the best other state. At least one more order whose period is longer than the shortest in its direction lies closer too, and isn't counted either. The list leaves out further states, from +11.6 up.", "The electrons with a U may settle in several states, and this is the lowest that a search found in this cell."]}}